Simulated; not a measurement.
{"property": "adsorption energy beyond DFT", "adsorbate": "AlMe3", "adsorbate_name": "trimethylaluminium", "adsorbate_formula": "C3H9Al", "surface": "TiN(111), with a full layer of O in the places of the next N", "series": ["Adsorption of the methylaluminium chlorides on TiN(111), with a full layer of O in the places of the next N, changing the number of Cl", "Adsorption of compounds of Al on TiN(111), with a full layer of O in the places of the next N, changing the ligands", "Adsorption of the compounds MMe3 on TiN(111), with a full layer of O in the places of the next N, changing the central atom M", "Adsorption of AlMe3 on TiN(111), changing how the surface is ended"], "definition": "The energy of the slab with one adsorbate, less those of the relaxed clean slab and the free adsorbate, so that a negative one means binding. It has no zero-point, thermal or spin–orbit term.", "slab": "The slab was cut from the bulk crystal, with 7 atomic layers, of which 4 are Ti. The lowest 3 are held at the bulk's places. A held layer of O covers its back. Its cell has 48 Ti, 36 N and 24 O, and one adsorbate on one side, which is 1.08 per nm².", "structures": "A value beyond DFT is from single points on r²SCAN+rVV10's lattice and structures, and not at its own minimum. The structure with the adsorbate is the lowest found in which it stays whole, from poses that learned potentials proposed. 1 of its C is bonded to 1 Ti of the surface; its Al is bonded to 1 O of the surface. Within the slab 3 Ti–N bonds opened.", "methods": {"RPA": "Exact exchange and the RPA's correlation on PBEsol's orbitals, with PAW, cutoffs of 570 eV for the orbitals and 200 eV for the response, and the DFT code's own corrections for that cutoff and for the mesh. It takes the whole slab, without spin, in a cell 26 Å high, with a shifted 2×2 mesh, and the free adsorbate in a box. The slab has Fermi–Dirac smearing of 0.1 eV.", "the functionals": "Plane-wave PAW DFT, with a dipole correction and Gaussian smearing of 0.2 eV, extrapolated to none. r²SCAN+rVV10 relaxed the slabs at a cutoff of 570 eV with a shifted 2×2 mesh, and their energies are single points with a shifted 3×3 mesh. rev-vdW-DF2 and vdW-DF2 each relaxed the lowest structure and its references again, with no search of its own (so a looser form may be lower in it) and with the slab scaled to its own lattice, at 510 eV (570 for vdW-DF2). The free adsorbate is in a box, at Γ with 0.01 eV of smearing, relaxed from a conformer that the learned potential OrbMol chose. The DFT code's cutoffs are the middle of a smooth edge, and its single points have its search for lower electronic states. The slab's runs have no spin."}, "known_errors": {"beyond DFT": "This sort of face and adsorbate is unchecked against measurements. In tests of convergence alone, a finer mesh or a higher response cutoff moved the RPA by 0.01 eV (1%) on average.", "the functionals": "This sort of face wasn't checked against measurements. On others r²SCAN+rVV10 mostly bound small adsorbates too strongly, with mean errors of 23% for atoms, radicals and CO on bare metals, 31% for other molecules there and 41% on bare conducting compounds. Against the RPA on its own structures, on Cu, Ru, Mo and TiN, r²SCAN+rVV10 bound molecules more strongly by 0.42 eV on average (44%, in 38 cases), and atoms and radicals by 0.45 eV (12%, in 17). rev-vdW-DF2 did so by 21% and 13%. In 70 random cases, two searches that were at least as thorough as this one differed by over 0.05 eV in five (by up to 1.2 eV, or about 50%), and in a sixth only one of them found a minimum with the molecule whole. So a lower structure is missed in a few per cent or more. In 25 cases, 1.3 to 2 times the area moved the energy by 0.02 eV on average (1%), and 0.19 at most. On ten metallic faces two more held layers moved CO's and O's energies by 0.06 eV on average (2%), and by 0.13 at most."}, "notes": ["The full, ordered layer is an idealised ending.", "The energies count from a single molecule, but its vapour can be largely dimers or larger clusters, from which it would bind less strongly.", "In r²SCAN+rVV10 the search also met a lower product of a reaction, so the whole adsorbate is at best metastable."], "adsorption_energy_eV": {"RPA": -0.84, "r²SCAN+rVV10": -1.1, "rev-vdW-DF2": -0.91}, "agreement": "All the methods agree on the sign.", "structure": {"about": "In Å, from the slab's nearest atom, with z along the outward normal.", "cell_ang": [[10.347, 0.0, 0.0], [-5.174, 8.961, 0.0], [0.0, 0.0, 30.0]], "adsorbate": ["Al -0.15 -0.43 1.83", "C 0.71 1.62 2.35", "H 1.56 2.33 2.27", "H 1.02 1.00 3.19", "H -0.17 2.21 2.63", "C -1.95 -0.23 2.55", "H -2.53 0.54 2.04", "H -1.90 0.03 3.61", "H -2.50 -1.16 2.46", "C 1.18 -1.67 2.50", "H 1.01 -2.69 2.14", "H 2.20 -1.41 2.22", "H 1.13 -1.70 3.59"], "nearest_atoms_of_the_slab": ["O 0.00 0.00 0.00", "Ti 0.92 1.64 0.22", "O 2.64 -1.38 -0.31", "O -2.54 1.61 -0.30", "O 0.03 -2.87 -0.31", "O 2.68 1.63 -0.16", "O -2.54 -1.39 -0.32", "O 0.04 3.16 -0.17", "O 2.63 -4.34 -0.31", "Ti 0.96 -1.38 -1.36", "Ti -1.70 0.15 -1.35", "O -5.11 0.12 -0.31", "O 2.64 4.61 -0.30", "Ti 0.93 -4.35 -1.22", "Ti -4.26 1.64 -1.16", "N 1.79 0.10 -2.50", "N -0.84 1.61 -2.49", "N 1.80 3.15 -2.52"]}, "run_times": ["the RPA on PBEsol's orbitals, in the DFT code, 2 runs (108 to 121 atoms): 184 to 192 s each on one H200.", "the RPA on PBEsol's orbitals, for the free adsorbate, in the DFT code (13 atoms): 27 s on one H100."]}